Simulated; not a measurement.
{"formula": "K2PaNp2Se6", "space_group": "C2/m", "property": "altermagnetism and spin splitting", "method": {"name": "r²SCAN+rVV10", "program": "dft", "known_error": "Its classing of a given order agreed with a second analysis for all 137 antiferromagnets in our tests, so it is as sure as the calculated order and structure."}, "notes": ["The values leave out spin–orbit coupling.", "The remaining notes are on the crystal's structure and ground state.", "Few compounds of Pa have been made, so a missing competing phase is likelier than usual.", "A partly filled 5f shell has several states in r²SCAN, and a calculation can end in one that is up to 0.1 eV per atom above the lowest, with another gap and another ranking of the magnetic orders.", "The moments on protactinium and neptunium are the spins alone, without the orbital moment, which opposes the spin and is usually as large or larger. The real moments on protactinium and neptunium, and their order, may be quite different, or they may vanish.", "r²SCAN puts the filled 5f levels of protactinium and neptunium too high and the empty ones too low, so the real gap may be much wider than r²SCAN's.", "With spin–orbit coupling a gap in r²SCAN+rVV10 is usually too narrow, so it needn't be nearer the real one than the gap without.", "r²SCAN+rVV10 can choose the wrong magnetic order, or give one to a crystal that really has none."], "caution": "The crystal's structure or ground state is in some doubt; see the notes after the results.", "values": {"is_altermagnet": false, "largest_spin_moment_within_a_sphere_μB": 3.7}, "structure": {"cell": {"a": 7.385, "b": 12.727, "c": 8.011, "beta": 107.98}, "sites": [["K", "4g", 0, 0.1688, 0], ["Pa", "2c", 0, 0, 0.5], ["Np", "4h", 0, 0.3341, 0.5], ["Se", "4i", 0.2547, 0, 0.2925], ["Se", "8j", 0.2323, 0.1636, 0.7069]], "relaxed_in": "r²SCAN+rVV10", "starting_structure": "a calculated one from the Alexandria database"}, "ground_state": {"method": "r²SCAN+rVV10", "program": "dft", "energy_above_hull_meV_per_atom": 23, "magnetic_order": "antiferromagnetic"}, "notes_on_the_results": {"notes": ["In the calculated order, spins are parallel out to 4.22 Å, and opposed in half of the Np–Pa pairs at 4.25 Å and in half of the Np–Np pairs at 4.27 Å. The real crystal's pattern can be another.", "It isn't an altermagnet, since a translation takes one spin's atoms to the other's, which makes the two spins' bands the same at every k-point. None of the orders that were searched is one.", "The remaining notes are on the crystal's structure and ground state.", "The ground state's band edges weren't searched for again with spin–orbit coupling, so its gap with that may be too wide."]}}